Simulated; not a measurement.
{"series": "CH₃OH splitting across Ge–Se in amorphous films", "what_changes": "the film", "about": "These values are gathered from the members' own records, and the series may have further members that aren't given here. A pair of members is compared in the methods that have both. The methods disagree on it if two put it in opposite orders, each by more than any stated margin, and it's otherwise too close to tell if one is within that margin. Signs are counted likewise. A percentage is null where the mean size is within the margin. Agreement between methods doesn't show that they're right.", "quantities": [{"quantity": "the lowest top over the free gas, in eV", "methods_and_checks": ["Plane-wave PAW DFT in VASP 6.6.1, at Γ, in periodic amorphous cells with no surface, which a learned potential quenched or annealed and DFT relaxed. The learned potential PET-MAD searched the bonds, and r²SCAN+rVV10 repeated a few. The other methods are single points at its structures. A molecule H–Y splits across a bond M–X, to give M–Y and X–H. It reacts, with no second one to help it, and energies have no zero-point term. A top is a path's highest saddle, and its barrier counts from the lowest minimum found before it, inside the film. A lowest value is among the few bonds that DFT repeated, and a typical one is a mean over about three near the potential's median. Energies over the free gas include the strain of making room in a cell of fixed volume, which a surface would spare, and which can outweigh the bonds' own energies in a dense film or for a large molecule. At a metal, Y usually ends among several cations, of which M is only one and needn't be the nearest, so a film's different bonds can give much the same products. In a silicate X may have no second Si, so that the reaction there cuts no bridge between two Si. These reactions missed our thin check against measurements: the lowest energies of reaction were about 1.1 eV (530%) too low, the measured ones lay between our lowest and typical ones, and one of three orders was wrong. In small molecules all four functionals put such tops about 0.2 eV (15%) under CCSD(T)'s, so their agreement doesn't bound the error. A typical value is also unsure by about 0.2 eV (11 to 27%), from the choice of bonds. In films with a metal, a harder search moved values by up to 0.4 eV (about half their size), and a large molecule's typical ones by far more."], "members": [{"member": "amorphous GeSe", "note": "The path's stretches weren't all joined by saddles' own descents, so it may have a further hump.", "r²SCAN+rVV10": 0.5, "r²SCAN": 0.9, "rev-vdW-DF2": 0.57, "PBE0-D3(BJ)": 0.54}, {"member": "amorphous GeSe₂", "note": "Of the 6 bonds studied, the molecule splits at another bond first at 1.", "r²SCAN+rVV10": 0.14, "r²SCAN": 0.49, "rev-vdW-DF2": 0.15, "PBE0-D3(BJ)": 0.21}], "agreement": {"margin": 0.1, "all methods": {"on_each_member's_sign": {"agree": 2, "disagree": 0}, "on_each_pair's_order": {"agree": 1, "disagree": 0}}, "r²SCAN against r²SCAN+rVV10": {"on_each_member's_sign": {"agree": 2, "disagree": 0}, "on_each_pair's_order": {"agree": 1, "disagree": 0}, "mean_difference": 0.375, "mean_absolute_difference_as_percent_of_the_mean_size": 117.2, "mean_absolute_difference_in_changes_between_members_as_percent_of_their_mean_size": 13.9}, "rev-vdW-DF2 against r²SCAN+rVV10": {"on_each_member's_sign": {"agree": 2, "disagree": 0}, "on_each_pair's_order": {"agree": 1, "disagree": 0}, "mean_difference": 0.04, "mean_absolute_difference_as_percent_of_the_mean_size": 12.5, "mean_absolute_difference_in_changes_between_members_as_percent_of_their_mean_size": 16.7}, "PBE0-D3(BJ) against r²SCAN+rVV10": {"on_each_member's_sign": {"agree": 2, "disagree": 0}, "on_each_pair's_order": {"agree": 1, "disagree": 0}, "mean_difference": 0.055, "mean_absolute_difference_as_percent_of_the_mean_size": 17.2, "mean_absolute_difference_in_changes_between_members_as_percent_of_their_mean_size": 8.3}}}, {"quantity": "the barrier at the bond with the lowest top, in eV", "methods_and_checks": ["Plane-wave PAW DFT in VASP 6.6.1, at Γ, in periodic amorphous cells with no surface, which a learned potential quenched or annealed and DFT relaxed. The learned potential PET-MAD searched the bonds, and r²SCAN+rVV10 repeated a few. The other methods are single points at its structures. A molecule H–Y splits across a bond M–X, to give M–Y and X–H. It reacts, with no second one to help it, and energies have no zero-point term. A top is a path's highest saddle, and its barrier counts from the lowest minimum found before it, inside the film. A lowest value is among the few bonds that DFT repeated, and a typical one is a mean over about three near the potential's median. Energies over the free gas include the strain of making room in a cell of fixed volume, which a surface would spare, and which can outweigh the bonds' own energies in a dense film or for a large molecule. At a metal, Y usually ends among several cations, of which M is only one and needn't be the nearest, so a film's different bonds can give much the same products. In a silicate X may have no second Si, so that the reaction there cuts no bridge between two Si. These reactions missed our thin check against measurements: the lowest energies of reaction were about 1.1 eV (530%) too low, the measured ones lay between our lowest and typical ones, and one of three orders was wrong. In small molecules all four functionals put such tops about 0.2 eV (15%) under CCSD(T)'s, so their agreement doesn't bound the error. A typical value is also unsure by about 0.2 eV (11 to 27%), from the choice of bonds. In films with a metal, a harder search moved values by up to 0.4 eV (about half their size), and a large molecule's typical ones by far more."], "members": [{"member": "amorphous GeSe", "note": "The path's stretches weren't all joined by saddles' own descents, so it may have a further hump.", "r²SCAN+rVV10": 1.27, "r²SCAN": 1.29, "rev-vdW-DF2": 1.28, "PBE0-D3(BJ)": 1.32}, {"member": "amorphous GeSe₂", "note": "Of the 6 bonds studied, the molecule splits at another bond first at 1.", "r²SCAN+rVV10": 0.75, "r²SCAN": 0.77, "rev-vdW-DF2": 0.72, "PBE0-D3(BJ)": 0.8}], "agreement": {"margin": 0.1, "all methods": {"on_each_member's_sign": {"agree": 2, "disagree": 0}, "on_each_pair's_order": {"agree": 1, "disagree": 0}}, "r²SCAN against r²SCAN+rVV10": {"on_each_member's_sign": {"agree": 2, "disagree": 0}, "on_each_pair's_order": {"agree": 1, "disagree": 0}, "mean_difference": 0.02, "mean_absolute_difference_as_percent_of_the_mean_size": 2.0, "mean_absolute_difference_in_changes_between_members_as_percent_of_their_mean_size": 0.0}, "rev-vdW-DF2 against r²SCAN+rVV10": {"on_each_member's_sign": {"agree": 2, "disagree": 0}, "on_each_pair's_order": {"agree": 1, "disagree": 0}, "mean_difference": -0.01, "mean_absolute_difference_as_percent_of_the_mean_size": 2.0, "mean_absolute_difference_in_changes_between_members_as_percent_of_their_mean_size": 7.7}, "PBE0-D3(BJ) against r²SCAN+rVV10": {"on_each_member's_sign": {"agree": 2, "disagree": 0}, "on_each_pair's_order": {"agree": 1, "disagree": 0}, "mean_difference": 0.05, "mean_absolute_difference_as_percent_of_the_mean_size": 5.0, "mean_absolute_difference_in_changes_between_members_as_percent_of_their_mean_size": 0.0}}}, {"quantity": "the lowest energy of reaction, in eV", "methods_and_checks": ["Plane-wave PAW DFT in VASP 6.6.1, at Γ, in periodic amorphous cells with no surface, which a learned potential quenched or annealed and DFT relaxed. The learned potential PET-MAD searched the bonds, and r²SCAN+rVV10 repeated a few. The other methods are single points at its structures. A molecule H–Y splits across a bond M–X, to give M–Y and X–H. It reacts, with no second one to help it, and energies have no zero-point term. A top is a path's highest saddle, and its barrier counts from the lowest minimum found before it, inside the film. A lowest value is among the few bonds that DFT repeated, and a typical one is a mean over about three near the potential's median. Energies over the free gas include the strain of making room in a cell of fixed volume, which a surface would spare, and which can outweigh the bonds' own energies in a dense film or for a large molecule. At a metal, Y usually ends among several cations, of which M is only one and needn't be the nearest, so a film's different bonds can give much the same products. In a silicate X may have no second Si, so that the reaction there cuts no bridge between two Si. These reactions missed our thin check against measurements: the lowest energies of reaction were about 1.1 eV (530%) too low, the measured ones lay between our lowest and typical ones, and one of three orders was wrong. In small molecules all four functionals put such tops about 0.2 eV (15%) under CCSD(T)'s, so their agreement doesn't bound the error. A typical value is also unsure by about 0.2 eV (11 to 27%), from the choice of bonds. In films with a metal, a harder search moved values by up to 0.4 eV (about half their size), and a large molecule's typical ones by far more."], "members": [{"member": "amorphous GeSe", "r²SCAN+rVV10": 0.41, "r²SCAN": 0.81, "rev-vdW-DF2": 0.46, "PBE0-D3(BJ)": 0.43}, {"member": "amorphous GeSe₂", "r²SCAN+rVV10": -0.17, "r²SCAN": 0.17, "rev-vdW-DF2": -0.07, "PBE0-D3(BJ)": -0.14}], "agreement": {"margin": 0.1, "all methods": {"on_each_member's_sign": {"agree": 1, "disagree": 1}, "on_each_pair's_order": {"agree": 1, "disagree": 0}}, "r²SCAN against r²SCAN+rVV10": {"on_each_member's_sign": {"agree": 1, "disagree": 1}, "on_each_pair's_order": {"agree": 1, "disagree": 0}, "mean_difference": 0.37, "mean_absolute_difference_as_percent_of_the_mean_size": 127.6, "mean_absolute_difference_in_changes_between_members_as_percent_of_their_mean_size": 10.3}, "rev-vdW-DF2 against r²SCAN+rVV10": {"on_each_member's_sign": {"agree": 1, "disagree": 0, "too_close_to_tell": 1}, "on_each_pair's_order": {"agree": 1, "disagree": 0}, "mean_difference": 0.075, "mean_absolute_difference_as_percent_of_the_mean_size": 25.9, "mean_absolute_difference_in_changes_between_members_as_percent_of_their_mean_size": 8.6}, "PBE0-D3(BJ) against r²SCAN+rVV10": {"on_each_member's_sign": {"agree": 2, "disagree": 0}, "on_each_pair's_order": {"agree": 1, "disagree": 0}, "mean_difference": 0.025, "mean_absolute_difference_as_percent_of_the_mean_size": 8.6, "mean_absolute_difference_in_changes_between_members_as_percent_of_their_mean_size": 1.7}}}, {"quantity": "a typical top over the free gas, in eV", "methods_and_checks": ["Plane-wave PAW DFT in VASP 6.6.1, at Γ, in periodic amorphous cells with no surface, which a learned potential quenched or annealed and DFT relaxed. The learned potential PET-MAD searched the bonds, and r²SCAN+rVV10 repeated a few. The other methods are single points at its structures. A molecule H–Y splits across a bond M–X, to give M–Y and X–H. It reacts, with no second one to help it, and energies have no zero-point term. A top is a path's highest saddle, and its barrier counts from the lowest minimum found before it, inside the film. A lowest value is among the few bonds that DFT repeated, and a typical one is a mean over about three near the potential's median. Energies over the free gas include the strain of making room in a cell of fixed volume, which a surface would spare, and which can outweigh the bonds' own energies in a dense film or for a large molecule. At a metal, Y usually ends among several cations, of which M is only one and needn't be the nearest, so a film's different bonds can give much the same products. In a silicate X may have no second Si, so that the reaction there cuts no bridge between two Si. These reactions missed our thin check against measurements: the lowest energies of reaction were about 1.1 eV (530%) too low, the measured ones lay between our lowest and typical ones, and one of three orders was wrong. In small molecules all four functionals put such tops about 0.2 eV (15%) under CCSD(T)'s, so their agreement doesn't bound the error. A typical value is also unsure by about 0.2 eV (11 to 27%), from the choice of bonds. In films with a metal, a harder search moved values by up to 0.4 eV (about half their size), and a large molecule's typical ones by far more."], "members": [{"member": "amorphous GeSe", "note": "It's over 3 bonds. The potential found a path of this reaction's own at only 6 of 24 random bonds. A doubt at one of them: The path's own end is only 0.19 eV under its top, so the way on to the products' lowest form may pass higher. A doubt at one of them: With the gas taken from the path's start, the film relaxes to a form 0.79 eV over its first, so energies over the bare film may be too high by as much, and the barrier off by as much.", "r²SCAN+rVV10": 2.3, "r²SCAN": 2.71, "rev-vdW-DF2": 2.2, "PBE0-D3(BJ)": 2.4}, {"member": "amorphous GeSe₂", "note": "It's over 3 bonds.", "r²SCAN+rVV10": 1.15, "r²SCAN": 1.53, "rev-vdW-DF2": 1.1, "PBE0-D3(BJ)": 1.24}], "agreement": {"margin": 0.1, "all methods": {"on_each_member's_sign": {"agree": 2, "disagree": 0}, "on_each_pair's_order": {"agree": 1, "disagree": 0}}, "r²SCAN against r²SCAN+rVV10": {"on_each_member's_sign": {"agree": 2, "disagree": 0}, "on_each_pair's_order": {"agree": 1, "disagree": 0}, "mean_difference": 0.395, "mean_absolute_difference_as_percent_of_the_mean_size": 22.9, "mean_absolute_difference_in_changes_between_members_as_percent_of_their_mean_size": 2.6}, "rev-vdW-DF2 against r²SCAN+rVV10": {"on_each_member's_sign": {"agree": 2, "disagree": 0}, "on_each_pair's_order": {"agree": 1, "disagree": 0}, "mean_difference": -0.075, "mean_absolute_difference_as_percent_of_the_mean_size": 4.3, "mean_absolute_difference_in_changes_between_members_as_percent_of_their_mean_size": 4.3}, "PBE0-D3(BJ) against r²SCAN+rVV10": {"on_each_member's_sign": {"agree": 2, "disagree": 0}, "on_each_pair's_order": {"agree": 1, "disagree": 0}, "mean_difference": 0.095, "mean_absolute_difference_as_percent_of_the_mean_size": 5.5, "mean_absolute_difference_in_changes_between_members_as_percent_of_their_mean_size": 0.9}}}, {"quantity": "a typical barrier, in eV", "methods_and_checks": ["Plane-wave PAW DFT in VASP 6.6.1, at Γ, in periodic amorphous cells with no surface, which a learned potential quenched or annealed and DFT relaxed. The learned potential PET-MAD searched the bonds, and r²SCAN+rVV10 repeated a few. The other methods are single points at its structures. A molecule H–Y splits across a bond M–X, to give M–Y and X–H. It reacts, with no second one to help it, and energies have no zero-point term. A top is a path's highest saddle, and its barrier counts from the lowest minimum found before it, inside the film. A lowest value is among the few bonds that DFT repeated, and a typical one is a mean over about three near the potential's median. Energies over the free gas include the strain of making room in a cell of fixed volume, which a surface would spare, and which can outweigh the bonds' own energies in a dense film or for a large molecule. At a metal, Y usually ends among several cations, of which M is only one and needn't be the nearest, so a film's different bonds can give much the same products. In a silicate X may have no second Si, so that the reaction there cuts no bridge between two Si. These reactions missed our thin check against measurements: the lowest energies of reaction were about 1.1 eV (530%) too low, the measured ones lay between our lowest and typical ones, and one of three orders was wrong. In small molecules all four functionals put such tops about 0.2 eV (15%) under CCSD(T)'s, so their agreement doesn't bound the error. A typical value is also unsure by about 0.2 eV (11 to 27%), from the choice of bonds. In films with a metal, a harder search moved values by up to 0.4 eV (about half their size), and a large molecule's typical ones by far more."], "members": [{"member": "amorphous GeSe", "note": "It's over 3 bonds. The potential found a path of this reaction's own at only 6 of 24 random bonds. A doubt at one of them: The path's own end is only 0.19 eV under its top, so the way on to the products' lowest form may pass higher. A doubt at one of them: With the gas taken from the path's start, the film relaxes to a form 0.79 eV over its first, so energies over the bare film may be too high by as much, and the barrier off by as much.", "r²SCAN+rVV10": 2.2, "r²SCAN": 2.21, "rev-vdW-DF2": 2.09, "PBE0-D3(BJ)": 2.28}, {"member": "amorphous GeSe₂", "note": "It's over 3 bonds. A rearrangement of the film's own is taken out of it. ", "r²SCAN+rVV10": 1.49, "r²SCAN": 1.51, "rev-vdW-DF2": 1.39, "PBE0-D3(BJ)": 1.59}], "agreement": {"margin": 0.1, "all methods": {"on_each_member's_sign": {"agree": 2, "disagree": 0}, "on_each_pair's_order": {"agree": 1, "disagree": 0}}, "r²SCAN against r²SCAN+rVV10": {"on_each_member's_sign": {"agree": 2, "disagree": 0}, "on_each_pair's_order": {"agree": 1, "disagree": 0}, "mean_difference": 0.015, "mean_absolute_difference_as_percent_of_the_mean_size": 0.8, "mean_absolute_difference_in_changes_between_members_as_percent_of_their_mean_size": 1.4}, "rev-vdW-DF2 against r²SCAN+rVV10": {"on_each_member's_sign": {"agree": 2, "disagree": 0}, "on_each_pair's_order": {"agree": 1, "disagree": 0}, "mean_difference": -0.105, "mean_absolute_difference_as_percent_of_the_mean_size": 5.7, "mean_absolute_difference_in_changes_between_members_as_percent_of_their_mean_size": 1.4}, "PBE0-D3(BJ) against r²SCAN+rVV10": {"on_each_member's_sign": {"agree": 2, "disagree": 0}, "on_each_pair's_order": {"agree": 1, "disagree": 0}, "mean_difference": 0.09, "mean_absolute_difference_as_percent_of_the_mean_size": 4.9, "mean_absolute_difference_in_changes_between_members_as_percent_of_their_mean_size": 2.8}}}, {"quantity": "a typical energy of reaction, in eV", "methods_and_checks": ["Plane-wave PAW DFT in VASP 6.6.1, at Γ, in periodic amorphous cells with no surface, which a learned potential quenched or annealed and DFT relaxed. The learned potential PET-MAD searched the bonds, and r²SCAN+rVV10 repeated a few. The other methods are single points at its structures. A molecule H–Y splits across a bond M–X, to give M–Y and X–H. It reacts, with no second one to help it, and energies have no zero-point term. A top is a path's highest saddle, and its barrier counts from the lowest minimum found before it, inside the film. A lowest value is among the few bonds that DFT repeated, and a typical one is a mean over about three near the potential's median. Energies over the free gas include the strain of making room in a cell of fixed volume, which a surface would spare, and which can outweigh the bonds' own energies in a dense film or for a large molecule. At a metal, Y usually ends among several cations, of which M is only one and needn't be the nearest, so a film's different bonds can give much the same products. In a silicate X may have no second Si, so that the reaction there cuts no bridge between two Si. These reactions missed our thin check against measurements: the lowest energies of reaction were about 1.1 eV (530%) too low, the measured ones lay between our lowest and typical ones, and one of three orders was wrong. In small molecules all four functionals put such tops about 0.2 eV (15%) under CCSD(T)'s, so their agreement doesn't bound the error. A typical value is also unsure by about 0.2 eV (11 to 27%), from the choice of bonds. In films with a metal, a harder search moved values by up to 0.4 eV (about half their size), and a large molecule's typical ones by far more."], "members": [{"member": "amorphous GeSe", "note": "It's over 3 bonds. The potential found a path of this reaction's own at only 6 of 24 random bonds. A doubt at one of them: With the gas taken from the path's start, the film relaxes to a form 0.79 eV over its first, so energies over the bare film may be too high by as much, and the barrier off by as much.", "r²SCAN+rVV10": 1.59, "r²SCAN": 2.0, "rev-vdW-DF2": 1.52, "PBE0-D3(BJ)": 1.63}, {"member": "amorphous GeSe₂", "note": "It's over 3 bonds.", "r²SCAN+rVV10": 0.68, "r²SCAN": 1.06, "rev-vdW-DF2": 0.67, "PBE0-D3(BJ)": 0.73}], "agreement": {"margin": 0.1, "all methods": {"on_each_member's_sign": {"agree": 2, "disagree": 0}, "on_each_pair's_order": {"agree": 1, "disagree": 0}}, "r²SCAN against r²SCAN+rVV10": {"on_each_member's_sign": {"agree": 2, "disagree": 0}, "on_each_pair's_order": {"agree": 1, "disagree": 0}, "mean_difference": 0.395, "mean_absolute_difference_as_percent_of_the_mean_size": 34.8, "mean_absolute_difference_in_changes_between_members_as_percent_of_their_mean_size": 3.3}, "rev-vdW-DF2 against r²SCAN+rVV10": {"on_each_member's_sign": {"agree": 2, "disagree": 0}, "on_each_pair's_order": {"agree": 1, "disagree": 0}, "mean_difference": -0.04, "mean_absolute_difference_as_percent_of_the_mean_size": 3.5, "mean_absolute_difference_in_changes_between_members_as_percent_of_their_mean_size": 6.6}, "PBE0-D3(BJ) against r²SCAN+rVV10": {"on_each_member's_sign": {"agree": 2, "disagree": 0}, "on_each_pair's_order": {"agree": 1, "disagree": 0}, "mean_difference": 0.045, "mean_absolute_difference_as_percent_of_the_mean_size": 4.0, "mean_absolute_difference_in_changes_between_members_as_percent_of_their_mean_size": 1.1}}}]}